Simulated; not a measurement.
{"formula": "Tl3Re2OCl10", "space_group": "I4/mmm", "property": "relaxed structure and formation energy", "method": {"name": "r²SCAN+rVV10", "program": "our DFT code", "known_error": "On compounds with a large volume per atom in our tests, it missed measured formation enthalpies by 0.06 eV per atom and volumes by 1.7% on average. Its competing phases and elements may have used any of our builds. Put on one zero, their energies agreed within 0.13 meV per atom in nine of ten, but about one magnetic run in fifty ended in another state."}, "notes": ["A learned potential took the relaxation's first steps, and DFT finished it. No distortion of lower symmetry was looked for, except any that an order of spins or orbitals brings, so the crystal may be unstable against one.", "The values with spin–orbit coupling rest on a further run, with no atom moved and the spins started along c. All the others leave it out. In our tests on six compounds, our DFT code and VASP differed by 0.01 eV per atom on average in the coupling's effect on the formation energy.", "The hull is built from a list of measured and predicted phases of these elements, in the same method. Most of those were relaxed by a learned potential and then loosely by DFT, which in a few left the potential's cell as it was.", "In our tests the cohesive energies of 22 transition metals missed by 0.4 eV per atom on average, and a compound carries its elements' errors in proportion.", "Without spin–orbit coupling, which lowers free atoms of Tl, Pb, Bi and Po, the cohesive energy is too high.", "A label such as Tl1 counts that element's sites, in the structure's order.", "The formation energy is relative to hcp Tl, hcp Re, O₂ molecules and Cl₂ molecules.", "Our list of phases has no other structure of this formula, so none was compared.", "Its gap is called direct or indirect in the zone of the magnetic cell, which is twice as large as the crystal's primitive cell and folds its bands.", "Without a U, the gap in r²SCAN+rVV10 of a compound with moments on an open d shell can be several times too narrow.", "The magnetic orders were compared without spin–orbit coupling, which is strong on Re, and can change which is lowest.", "r²SCAN+rVV10 can choose the wrong magnetic order, or give one to a crystal that really has none."], "caution": "Some of these results are doubtful; see the notes after them.", "values": {"formation_energy_eV_per_atom": -1.151, "energy_above_hull_meV_per_atom": 39, "cohesive_energy_eV_per_atom": 3.59, "band_gap_eV": 0.21, "gap_is_direct": false, "least_direct_gap_eV": 0.34, "density_g_per_cm3": 5.41, "volume_Å3_per_atom": 26.03, "magnetic_order": "antiferromagnetic", "kind_of_order_is_decided_in_this_method": true, "net_moment_μB_per_formula_unit": 0.0, "formation_energy_with_spin_orbit_eV_per_atom": -1.11, "band_gap_with_spin_orbit_eV": 0.19, "dimensions_of_bonding": 3, "is_polar": false, "nearest_neighbours_Å": {"Re–O": 1.84, "Re–Cl": 2.35, "Tl–Cl": 3.23}, "neighbours": {"Tl1": "8 Cl at 3.23 Å [TlCl₈ cube]", "Tl2": "12 Cl (8 at 3.40 and 4 at 3.48 Å) [TlCl₁₂ cuboctahedron]", "Re": "1 O at 1.84 Å and 5 Cl (4 at 2.35 and 1 at 2.38 Å) [ReOCl₅ octahedron]", "O": "2 Re at 1.84 Å (180° apart)", "Cl1": "1 Re at 2.38 Å and 4 Tl at 3.48 Å", "Cl2": "1 Re at 2.35 Å and 3 Tl (1 at 3.23 and 2 at 3.40 Å)"}, "shortest_distances_of_other_pairs_Å": {"Re–Re": 3.67}, "lowest_mixture_of_other_formulas": [{"formula": "Tl2ReCl6", "space_group": "Fm-3m", "share_of_atoms": 0.844, "formation_energy_eV_per_atom": -1.159, "structure_is_from": "Alexandria"}, {"formula": "ReOCl4", "space_group": "P2_1/c", "share_of_atoms": 0.094, "formation_energy_eV_per_atom": -1.069, "structure_is_from": "the Materials Project"}, {"formula": "ReO3", "space_group": "Im-3", "share_of_atoms": 0.062, "formation_energy_eV_per_atom": -1.776, "structure_is_from": "the Materials Project"}], "energy_above_that_mixture_meV_per_atom": 39}, "structure": {"cell": {"a": 6.959, "c": 17.197}, "sites": [["Tl", "2a", 0, 0, 0], ["Tl", "4d", 0, 0.5, 0.25], ["Re", "4e", 0, 0, 0.3933], ["O", "2b", 0, 0, 0.5], ["Cl", "4e", 0, 0, 0.2549], ["Cl", "16m", 0.2387, 0.2387, 0.3867]], "relaxed_in": "r²SCAN+rVV10", "before_relaxation": {"source": "a calculated one, made by putting other elements into a structure from the Materials Project or the Crystallography Open Database and relaxing it with the learned potential PET-OMat", "space_group": "I4/mmm", "cell": {"a": 7.138, "c": 17.912}, "sites": [["Tl", "2a", 0, 0, 0], ["Tl", "4d", 0, 0.5, 0.25], ["Re", "4e", 0, 0, 0.3972], ["O", "2b", 0, 0, 0.5], ["Cl", "4e", 0, 0, 0.2614], ["Cl", "16m", 0.2339, 0.2339, 0.3888]]}}, "notes_on_the_results": {"notes": ["Through its 8 Cl, Tl1 shares edges with 8 Tl, and corners with 8 Re. Through its 12 Cl, Tl2 shares faces with 4 Tl and 4 Re, edges with 4 Tl, and corners with 4 Tl. Through its 1 O and 5 Cl, Re shares faces with 4 Tl, and corners with 4 Tl and 1 Re (Re–O–Re 180°).", "A distortion to a lower symmetry shifts atoms by up to 0.04 Å, which is averaged out in the structure that is given. Before that averaging, half of Re has 1 O at 1.87 Å and half has 1 O at 1.80 Å.", "Spin–orbit coupling changes the gap by at most a third, and on average narrows the direct gaps by under a third of the least one, so the bands are taken not to be inverted by it. Its band edges weren't searched for again with spin–orbit coupling, so its gap with that may be too wide."]}, "run_times": {"relaxation_and_ground_state": ["The learned potential PET-MAD, first guess at the structure, which DFT may not use (16 atoms): 12 s on 4 vCPUs (Intel Xeon).", "Our DFT code, r²SCAN+rVV10 single point (16 atoms, 32 k-points, spin-polarised): 57 s on 4 vCPUs (AMD EPYC).", "Our DFT code, r²SCAN+rVV10 single point, 2 runs (spin-polarised, light settings): 13 s (16 atoms, 72 k-points) and 37 s (32 atoms, 32 k-points) on 16 vCPUs.", "Our DFT code, r²SCAN+rVV10 relaxation, 14 runs (spin-polarised): from 16 s (16 atoms, 200 k-points, 2 steps) to 1.7 min (16 atoms, 147 k-points, 6 steps) on 16 vCPUs, summing to 8.8 min.", "Our DFT code, r²SCAN+rVV10 single point, 7 runs (16 atoms, light settings): from 9 s to 17 s (both of those: 32 k-points, spin-polarised) on 4 vCPUs (AMD EPYC), summing to 88 s.", "Our DFT code, r²SCAN+rVV10 single point, 16 runs (spin-polarised): from 7 s (16 atoms, 75 k-points, light settings) to 35 s (32 atoms, 64 k-points) on 16 vCPUs, summing to 4.7 min.", "Our DFT code, r²SCAN+rVV10 single point with band energies, 3 runs (32 atoms, spin-polarised): from 18 s (16 k-points, bands at 11 k-points) to 69 s (64 k-points, bands at 32 k-points) on 16 vCPUs (AMD EPYC), summing to 2.3 min.", "Our DFT code, r²SCAN+rVV10+SOC single point with band energies (32 atoms, 16 k-points, bands at 11 k-points): 63 s on 16 vCPUs (AMD EPYC).", "Together these used 4.9 vCPU-hours."]}}